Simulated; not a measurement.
{"formula": "Gd2(C3H2O6)3·6H2O", "space_group": "R32", "property": "electric field gradients and quadrupole couplings", "method": {"name": "r²SCAN+rVV10", "program": "dft", "known_error": "In our tests on 74 crystals, none a known magnet or with a U, 83 quadrupole couplings lay typically 10% from the measured ones, but small ones can be far off, and in four salts with nearly degenerate d orbitals Fe's Mössbauer splittings were mostly 1.6 to 3 times too large."}, "notes": ["The gradients are for atoms at rest. Vzz is the tensor's principal value of largest size. A coupling is the size of eQVzz/h, for the isotope's tabulated quadrupole moment Q (Stone, IAEA, INDC(NDS)-0833, 2021). A site's number counts its element's sites in the structure's order.", "Spin–orbit coupling is left out, which can move the gradients at and beside Gd. In our tests it moved some heavy elements' by next to nothing, and Bi's in Bi₂Se₃ by over half.", "The gradient at Gd is less sure than the known error says: in our tests on three metals, Gd's was 0.4 to 1.6 times the measured one.", "The gradients are those of the magnetic state, whose order, uneven filling of the orbitals or slight distortion can give a site a gradient or an asymmetry that the structure's symmetry forbids. Where it makes a site's atoms differ, the largest is given. An NQR line leaves out the hyperfine field of that order, which would split it.", "Our tests had no ²H. Where water or a CH₃, NH₃ or NH₄ group turns, a measured coupling is an average, and can be far smaller.", "The remaining notes are on the crystal's structure and ground state.", "The gap in r²SCAN+rVV10 is typically 20 to 30% too narrow, by our tests.", "r²SCAN+rVV10 can choose the wrong magnetic order, or give one to a crystal that really has none."], "caution": "Some of these results are doubtful; see the notes after them.", "structure": {"cell": {"a": 9.603, "c": 20.414}, "sites": [["Gd", "6c", 0, 0, 0.2322], ["H", "18f", 0.0282, 0.835, 0.6447], ["H", "18f", 0.0707, 0.5646, 0.7907], ["H", "18f", 0.0868, 0.8424, 0.8704], ["C", "9d", 0.4648, 0, 0], ["C", "18f", 0.0221, 0.3785, 0.0604], ["O", "18f", 0.0133, 0.8317, 0.151], ["O", "18f", 0.0377, 0.2702, 0.7613], ["O", "18f", 0.058, 0.4903, 0.2641], ["O", "18f", 0.0541, 0.856, 0.3193]], "relaxed_in": "r²SCAN+rVV10", "starting_structure": "a measured one from the Crystallography Open Database"}, "values": {"sites": {"Gd": {"Vzz_1e21_V_per_m2": -4.19, "asymmetry": 0.0, "isotope": "155Gd", "quadrupole_coupling_size_MHz": 129, "highest_NQR_line_MHz": 64.4}, "H1": {"Vzz_1e21_V_per_m2": 2.44, "asymmetry": 0.2, "isotope": "2H", "quadrupole_coupling_size_MHz": 0.168, "highest_NQR_line_MHz": 0.135}, "H2": {"Vzz_1e21_V_per_m2": 3.15, "asymmetry": 0.15, "isotope": "2H", "quadrupole_coupling_size_MHz": 0.218, "highest_NQR_line_MHz": 0.172}, "H3": {"Vzz_1e21_V_per_m2": 3.76, "asymmetry": 0.12, "isotope": "2H", "quadrupole_coupling_size_MHz": 0.26, "highest_NQR_line_MHz": 0.203}, "C1": {"Vzz_1e21_V_per_m2": -3.3, "asymmetry": 0.8}, "C2": {"Vzz_1e21_V_per_m2": 3.71, "asymmetry": 0.24}, "O1": {"Vzz_1e21_V_per_m2": -14.5, "asymmetry": 0.69, "Vzz_axis": "at 90° to the line to its nearest atom, an H", "isotope": "17O", "quadrupole_coupling_size_MHz": 8.95, "highest_NQR_line_MHz": 2.49}, "O2": {"Vzz_1e21_V_per_m2": -12.4, "asymmetry": 0.61, "Vzz_axis": "at 88° to its shortest bond (to C)", "isotope": "17O", "quadrupole_coupling_size_MHz": 7.65, "highest_NQR_line_MHz": 2.16}, "O3": {"Vzz_1e21_V_per_m2": -11.4, "asymmetry": 0.69, "Vzz_axis": "at 89° to its shortest bond (to C)", "isotope": "17O", "quadrupole_coupling_size_MHz": 7.08, "highest_NQR_line_MHz": 1.97}, "O4": {"Vzz_1e21_V_per_m2": 15.5, "asymmetry": 0.9, "Vzz_axis": "at right angles to c", "isotope": "17O", "quadrupole_coupling_size_MHz": 9.59, "highest_NQR_line_MHz": 2.58}}}, "ground_state": {"method": "r²SCAN+rVV10", "program": "dft", "energy_above_hull_meV_per_atom": 65, "magnetic_order": "ferromagnetic", "kind_of_order_is_decided_in_this_method": false}, "notes_on_the_results": {"notes": ["By Löwdin's projections, O1's p orbital along the axis of Vzz holds 1.93 electrons, and the two across it 1.56 each on average; O2's p orbital along the axis of Vzz holds 1.80 electrons, and the two across it 1.51 each on average; O4's p orbital along the axis of Vzz holds 1.34 electrons, and the two across it 1.77 each on average. These counts move charge from anions to cations, so they compare only between sites with like neighbours, and to about 0.03 electron. In our tests such counts followed large changes of a gradient, but not always those of about 10%.", "Where the asymmetry is near 1, Vzz's sign and axis say little.", "The remaining notes are on the crystal's structure and ground state.", "The magnetic order is undecided, since the lowest states are too close to rank with confidence.", "The gap depends on the order: in r²SCAN+rVV10 and on the same k-points, another state, with opposed spins and no net moment, has a gap that is 0.06 eV wider."]}, "run_times": {"this_property": ["r²SCAN+rVV10 single point with electric field gradients (53 atoms, 80 k-points, spin-polarised): 55 s on 16 vCPUs (AMD EPYC).", "r²SCAN+rVV10 single point (53 atoms, 80 k-points, spin-polarised): 87 s on 16 vCPUs (AMD EPYC).", "Together these used 38 vCPU-minutes."]}}